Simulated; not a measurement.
{"formula": "CoInTiTe3", "space_group": "P2_1/m", "property": "magnetic ordering temperature, exchange couplings and magnons", "method": {"name": "r²SCAN+rVV10 fit to collinear orders' energies, with a classical Monte Carlo", "program": "The DFT code and UppASD 6.0.2", "known_error": "On insulators in our tests, it came within a quarter of the measured ordering temperature for 8 of 17, and was mostly too high."}, "notes": ["These values belong to the calculated collinear order, which may well not be the real one, and another order would have others.", "The couplings are from the energies of collinear orders, with the relaxed crystal held. 12 runs were made, in cells of up to 24 atoms. The k-meshes have 30 to 60 points. The order's distortion, which is averaged out of the structure, is left out of these runs too. It lowers the calculated order, so the model can understate that order's stability and its ordering temperature.", "The Curie–Weiss temperature is much rougher than an ordering temperature, and can have the wrong sign where couplings compete.", "With the same couplings, quantum spins S would have mean-field and Curie–Weiss temperatures (S + 1)/S times as large as these classical ones.", "The values leave out spin–orbit coupling.", "The remaining notes are on the crystal's structure and ground state.", "A non-collinear magnetic order, of which none was calculated, may be lower.", "r²SCAN's large moments can open a gap in a chalcogenide or pnictide of Fe, Co or Ni that is really a metal, as FeSe is, though a real gap may also be over twice as wide.", "r²SCAN+rVV10 can choose the wrong magnetic order, or give one to a crystal that really has none.", "r²SCAN puts the magnetic metals Cr, Fe and Co too low in energy beside many of their compounds, so this crystal's energy above the hull may be too high."], "caution": "Some of these results are doubtful; see the notes after them.", "values": {"neel_temperature_K": null}, "structure": {"cell": {"a": 8.399, "b": 3.873, "c": 10.568, "beta": 114.22}, "sites": [["Co", "2e", 0.0244, 0.25, 0.1028], ["In", "2e", 0.4845, 0.25, 0.7814], ["Ti", "2e", 0.9637, 0.25, 0.6809], ["Te", "2e", 0.2002, 0.25, 0.9466], ["Te", "2e", 0.2804, 0.25, 0.3437], ["Te", "2e", 0.8305, 0.25, 0.3822]], "relaxed_in": "r²SCAN+rVV10", "starting_structure": "a calculated one from the Alexandria database"}, "ground_state": {"method": "r²SCAN+rVV10", "program": "dft", "energy_above_hull_meV_per_atom": 122, "magnetic_order": "antiferromagnetic"}, "notes_on_the_results": {"notes": ["The fit is too poor for any of the figures below to be given as a value. Such a misfit comes from couplings of more than two spins, from orbitals that are filled differently in different orders, or from longer couplings than could be fitted.", "They are fitted to E = −Σ J e·e over pairs of unit vectors, so a positive J favours parallel spins. There are 4 couplings, out to 8.8 Å, which take in those of longer bonds. Of the couplings, 2 are too small to tell from none, and taken as none. The fit has no separate term for one bond within that reach, at 6.16 Å, so its coupling is either missing or taken in by others. The fit misses the energies by 2.7 meV per spin, where those energies span 36 meV per spin. The spins are Co 1.7 μB, by the orders' net moments.", "The chief couplings in meV, each with the first atom's number of such neighbours and how their spins lie: Co–Co −8.9 (2 at 2.81 Å, half opposed), −12.0 (2 at 3.87 Å, opposed).", "All of one atom's couplings add up to: Co +24.0 meV. In such a sum each counts as positive where it favours this order. In the model, parallel spins lie 33 meV per spin above this order, with the structure held.", "Cooled in UppASD, the model ends in a spiral or canted state, 0.83 meV per spin below this order. That gain is 6.5% of the cooled state's energy. In that state the Co–Co pairs at 2.81 Å that are parallel in this order have a mean cosine of −0.20, and the Co–Co pairs at 2.81 Å that are opposed in this order have a mean cosine of −0.20. The gain is under twice what the fit misses its own energies by, so it doesn't show which state is really lower.", "In a classical Monte Carlo (UppASD) the cooled state orders at 4.0 K, against 99 K in mean field. That state isn't the collinear order that was calculated. Its couplings of over a twentieth of the strongest join the spins only into chains. The Monte Carlo's figure then rests on what little holds the order together, and on the shape of the sample that was simulated, so it isn't given as a value. Whether and where the real crystal orders would also depend on quantum fluctuations and on the anisotropy, which is left out. The Curie–Weiss temperature is −162 K for these classical spins.", "The remaining notes are on the crystal's structure and ground state.", "In its magnetic order, a distortion strains the crystal by up to 0.2% and shifts atoms by up to 0.01 Å, which is averaged out in the structure that is given.", "The ground state's band edges weren't searched for again with spin–orbit coupling, so its gap with that may be too wide."]}, "run_times": {"this_property": ["r²SCAN+rVV10 single point, 12 runs (spin-polarised): from 12 s (12 atoms, 60 k-points) to 69 s (24 atoms, 30 k-points) on 16 vCPUs, summing to 6.6 min.", "UppASD, classical Heisenberg Monte Carlo temperature scan with the model's ground state (4 spins and 8 couplings per cell, supercells of some thousands of spins): 97 s on 16 vCPUs (Intel Xeon).", "Together these used 2.2 vCPU-hours."]}}